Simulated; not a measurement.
{"capacitor": "A film of polar (Pca2₁) Hf₀.₅Zr₀.₅O₂ (001), 8 cation planes thick, at the polar bulk's lattice, between Si-ended CoSi₂(001) electrodes, with 1/2 O added for each outermost cation at the top face", "model": "It's a periodic stack at 0 K, which starts as one domain with abrupt, coherent interfaces, though the search may move their outermost anions. One slab of the electrode joins the film's top to the next image's bottom, which shorts the capacitor. The cell's area is 26.4 Å², each plane has 2 of the film's cations, and the electrodes are strained onto it. The alloy is one ordered arrangement, with the same composition in every layer, so its gap can differ from a random alloy's. Unless a change is named, the film starts stoichiometric, with each face ending in half of a plane of O, one for each outermost cation. Polarisation is counted from the cubic fluorite's, with every O kept between its two planes of cations.", "method": "Plane-wave PAW DFT in VASP 6.6.1 at 520 eV, with 6 irreducible k-points, Gaussian smearing of 0.15 eV and no spin. For each face the learned potential PET-MAD proposed structures, from a basin-hopping search of the registry and the outermost atoms' places, at one orientation of the electrode. Where it found several low ones, they were ranked by three DFT steps each, in a film of 6 cation planes whose middle was held as in the bulk. The whole stack's atoms and its third cell vector were then relaxed in r²SCAN+rVV10, with PET-MAD proposing the steps. Every other method is a single point on that structure. A barrier is the distance from the Fermi level to the film's band edge, extrapolated to its outermost cations along the straight line of the electrostatic potential at its middle's atoms, whose slope is the field. In a polar (001) fluorite that line is fitted with a tail from each face, which falls to 31% a plane, so its field is the one that the middle would have without the faces' distortions. r²SCAN+rVV10's edges are those of a crystal that repeats the film's middle, on a Γ-centred mesh and without spin–orbit coupling. Each other method's edges are those, moved by its difference from r²SCAN+rVV10 in the bulk. r²SCAN+rVV10, PBEsol, LDA and RPBE, whose gaps are too small, are each self-consistent in the whole stack, as is TASK, whose gap is wider. The values with HSE06's edges keep r²SCAN+rVV10's potential and Fermi level in the stack. The polarisation is the Berry phase of the crystal that repeats the middle, and the displacement field adds the electrons' response to the film's field, by PBEsol's optical permittivity. A layer's offset is null where it lacks a fifth or more of the bulk's anions. A contact is a pair within 1.2 times the sum of its covalent radii, and isn't a bond where anions lie between two metals.", "known_errors": "These ideal interfaces miss our marks against measured ones, which are rough, oxidised and full of defects. Our 52 barriers with HSE06's edges are a mean of 0.6 eV (28%) off, counting three that we couldn't calculate as wholly wrong, and their changes between electrodes 0.47 eV (94%), with 71% of signs right. In GaN the Fermi level always came out too near the valence band, by up to 1.2 eV. In our own tests, HSE06 in the whole stack differed from its edges alone by a mean of 0.15 eV, and by up to 0.7 (25%). An electrode twice as thick moved two stacks' barriers by up to 0.07 eV (3%), and Quantum ESPRESSO matched VASP's PBEsol barriers to a mean of 0.01 eV (under 1%). The barriers' changes on switching also miss our mark. Eight are a mean of 0.7 eV (130%) from measured ones, which is worse than guessing no change. SrRuO₃'s screening length on BaTiO₃ is 2.1 and 3.4 times two measured ones. An electrode twice as thick moved two stacks' changes by 0.05 eV (14 and 10%). The four built-in voltages that we checked against measurements were a mean of 1.3 V (about 190%) off, and two had the wrong sign. These energies have no measured values to be checked against. Faces of nearly the same energy can have very different barriers, and the search can miss a lower one. Between HfO₂, Hf₀.₅Zr₀.₅O₂ and ZrO₂ on one electrode, beyond the usual shift between those films, 30% of the barriers differed by over 0.25 eV (14% of their mean), and the worst by 2.5 eV, which can reverse the change on switching. So such a difference may come from the face that was found, and not from the film or electrode.", "numerical_checks": {"polarised_upwards": "The relaxation took 7 DFT points, and left a largest force of 0.029 eV/Å. With the faces' tails fitted, r²SCAN+rVV10's voltage across the film, as the top's barrier less the bottom's, is -0.42 V, where a plain line gives -0.42. A single point with spin ended with no moment over 0.05 µB. A finer k-mesh moves PBEsol's barriers by up to 0.013 eV (0.3% of its gap), and the voltage across the film from -0.340 to -0.337 V (by 1%).", "polarised_downwards": "The relaxation took 6 DFT points, and left a largest force of 0.021 eV/Å. With the faces' tails fitted, r²SCAN+rVV10's voltage across the film, as the top's barrier less the bottom's, is 0.87 V, where a plain line gives 1.00. A single point with spin ended with no moment over 0.05 µB. A finer k-mesh moves PBEsol's barriers by up to 0.031 eV (0.8% of its gap), and the voltage across the film from 0.739 to 0.704 V (by 5%)."}, "doubts": ["The electrode is strained by up to 5.1%."], "the_film's_bulk": {"lattice": "stress-free", "atoms_in_its_cell": 12, "that_cell's_r²SCAN+rVV10_edges_A": [5.245, 5.035, 5.057], "angles_deg": [90.0, 90.0, 90.0], "gaps_eV": {"r²SCAN+rVV10": 4.59, "PBEsol": 4.03, "LDA": 3.97, "RPBE": 4.14, "TASK": 5.33, "HSE06": 5.75}, "the_polar_phase's_r²SCAN+rVV10_polarisation_across_the_film_uC_per_cm2": 54.7, "its_PBEsol_optical_permittivity": 5.22}, "the_electrodes": {"crystal": "fluorite-type CoSi₂", "face": "Si-ended CoSi₂(001)", "r²SCAN+rVV10_bulk_a_b_c_A": [5.307, 5.307, 5.307], "principal_strains_to_fit_the_film_percent": [-1.2, -5.1], "atomic_planes": 7, "atoms_in_its_first_plane": {"Si": 4}}, "on_switching": {"about": "Each polarity has its own lowest interfaces, so these include any change in their bonding or registry, which a real electrode may not follow. The effective screening length is ε₀ times the barrier's change over the displacement field's, and is negative where that bonding outweighs the imperfect screening.", "the_bottom_electrode": {"electron_barrier_with_the_polarisation_pointing_away_less_towards_it_eV": {"r²SCAN+rVV10": -0.23, "PBEsol": -0.24, "LDA": -0.24, "RPBE": -0.23, "TASK": -0.26, "the_methods_agree_in_sign": "yes", "PBEsol_on_a_finer_k-mesh": -0.25}, "r²SCAN+rVV10_effective_screening_length_A": -0.022}, "the_top_electrode": {"electron_barrier_with_the_polarisation_pointing_away_less_towards_it_eV": {"r²SCAN+rVV10": 1.52, "PBEsol": 1.32, "LDA": 1.3, "RPBE": 1.36, "TASK": 1.7, "the_methods_agree_in_sign": "yes", "PBEsol_on_a_finer_k-mesh": 1.29}, "r²SCAN+rVV10_effective_screening_length_A": 0.145}, "built-in_voltage_as_the_top's_electron_barrier_less_the_bottom's_interpolated_to_no_displacement_field_V": {"r²SCAN+rVV10": 0.27, "PBEsol": 0.24, "LDA": 0.24, "RPBE": 0.24, "TASK": 0.3, "the_methods_agree_in_sign": "yes"}, "mean_of_the_two_electron_barriers_upwards_less_downwards_eV": {"r²SCAN+rVV10": -0.88, "PBEsol": -0.78, "LDA": -0.77, "RPBE": -0.8, "TASK": -0.98, "the_methods_agree_in_sign": "yes"}, "energy_polarised_upwards_less_downwards_J_per_m2": {"r²SCAN+rVV10": 0.03, "PBEsol": 0.0, "LDA": -0.03, "RPBE": 0.04, "the_methods_agree_in_sign": "no", "PBEsol_on_a_finer_k-mesh": -0.01}, "r²SCAN+rVV10_voltage_on_the_top_electrode_that_would_make_both_equally_stable_to_first_order_V": -0.03}, "what_the_change_does": {"about": "These are against the same capacitor with no change. The changed face was searched afresh, so they include any change in its reconstruction or registry, which can outweigh a small change's own effect. The O comes from O₂ at 0 K, with no zero-point energy or correction of the molecule's binding.", "without_the_change": "It stays polar, with 101% of the bulk's polarisation across its middle.", "polarised_upwards": {"outcome": "It stays polar, with 93% of the bulk's polarisation across its middle.", "shift_of_the_top's_electron_barrier_eV": {"r²SCAN+rVV10": -0.47, "PBEsol": -0.4, "LDA": -0.39, "RPBE": -0.42, "TASK": -0.55, "the_methods_agree_in_sign": "yes"}, "energy_of_the_change_eV_for_each_atom_added": {"r²SCAN+rVV10": -4.04, "PBEsol": -3.74, "LDA": -4.22, "RPBE": -3.25, "the_methods_agree_in_sign": "yes", "PBEsol_on_a_finer_k-mesh": -3.74}}, "polarised_downwards": {"outcome": "It stays polar, with 83% of the bulk's polarisation across its middle.", "shift_of_the_top's_electron_barrier_eV": {"r²SCAN+rVV10": 1.02, "PBEsol": 0.9, "LDA": 0.91, "RPBE": 0.92, "TASK": 1.14, "the_methods_agree_in_sign": "yes"}, "energy_of_the_change_eV_for_each_atom_added": {"r²SCAN+rVV10": -4.08, "PBEsol": -3.74, "LDA": -4.17, "RPBE": -3.31, "the_methods_agree_in_sign": "yes", "PBEsol_on_a_finer_k-mesh": -3.73}}}, "polarised_upwards": {"outcome": "It stays polar, with 93% of the bulk's polarisation across its middle.", "between_the_outermost_cation_planes_A": 17.73, "barriers_at_the_bottom_and_top_eV": {"HSE06's edges on r²SCAN+rVV10's line-up": {"for_electrons": [1.89, 1.46], "for_holes": [3.86, 4.28]}, "r²SCAN+rVV10": {"for_electrons": [1.47, 1.04], "for_holes": [3.12, 3.54]}, "PBEsol": {"for_electrons": [1.22, 0.88], "for_holes": [2.8, 3.14]}, "LDA": {"for_electrons": [1.15, 0.82], "for_holes": [2.82, 3.15]}, "RPBE": {"for_electrons": [1.3, 0.93], "for_holes": [2.84, 3.2]}, "TASK": {"for_electrons": [1.8, 1.33], "for_holes": [3.52, 3.99]}, "PBEsol_on_a_finer_k-mesh": {"for_electrons": [1.21, 0.87], "for_holes": [2.81, 3.15]}}, "upward_field_in_the_film_MV_per_cm": {"r²SCAN+rVV10": -2.4, "PBEsol": -1.9, "LDA": -1.9, "RPBE": -2.1, "TASK": -2.6}, "r²SCAN+rVV10_in_the_middle": {"upward_polarisation_of_its_structure_at_no_field_uC_per_cm2": 51.0, "upward_displacement_field_uC_per_cm2": 49.9, "strain_across_the_film_percent": 0.1}, "r²SCAN+rVV10_cation_planes_from_the_bottom": {"height_A": [0.0, 2.52, 5.05, 7.59, 10.12, 12.65, 15.18, 17.73], "cations'_offset_above_their_layer's_anions_A": [null, 0.27, 0.27, 0.27, 0.27, 0.27, 0.26, 0.27], "that_offset_in_the_bulk_A": [0.29, 0.29, 0.29, 0.29, 0.29, 0.29, 0.29, 0.29], "states_at_the_Fermi_level_per_eV_and_cation": [0.064, 0.0066, 0.00026, 2.1e-05, 3.1e-05, 0.00036, 0.0057, 0.091], "cations'_mean_Bader_charge_e": [2.58, 2.67, 2.67, 2.67, 2.67, 2.67, 2.66, 2.51]}, "r²SCAN+rVV10_interfaces": {"bottom": {"outermost_cations_to_the_electrode's_first_plane_A": 2.83, "that_plane's_buckling_A": 0.11, "outermost_non-metals'_heights_beyond_those_cations_A": {"O": [1.2, 1.21]}, "contacts_from_the_film_to_the_electrode": [{"pair": "O–Si", "per_nm2": 7.6, "shortest_and_mean_A": [1.68, 1.68]}, {"pair": "Zr–Si", "per_nm2": 11.4, "shortest_and_mean_A": [3.12, 3.3]}, {"pair": "Hf–Si", "per_nm2": 11.4, "shortest_and_mean_A": [3.18, 3.31]}], "Bader_charge_of_the_electrode's_nearer_half_e_per_nm2": 3.99, "outermost_non-metals'_mean_Bader_charges_e": {"O": -1.5}, "search": "Of 192 structures relaxed on PET-MAD, no other was distinct and low enough to try in DFT."}, "top": {"outermost_cations_to_the_electrode's_first_plane_A": 2.58, "that_plane's_buckling_A": 0.24, "outermost_non-metals'_heights_beyond_those_cations_A": {"O": [0.81, 0.84, 1.05]}, "contacts_from_the_film_to_the_electrode": [{"pair": "O–Si", "per_nm2": 11.4, "shortest_and_mean_A": [1.68, 1.72]}, {"pair": "Zr–Si", "per_nm2": 15.1, "shortest_and_mean_A": [2.99, 3.13]}, {"pair": "Hf–Si", "per_nm2": 15.1, "shortest_and_mean_A": [3.06, 3.19]}], "Bader_charge_of_the_electrode's_nearer_half_e_per_nm2": 5.93, "outermost_non-metals'_mean_Bader_charges_e": {"O": -1.48}, "search": "PET-MAD relaxed 192 structures, and DFT tried 3. In J/m² over the chosen one they had 0.07, 0.19, 0.00 in r²SCAN+rVV10, roughly, and -0.17, -0.11, 0.00 on PET-MAD."}}, "r²SCAN+rVV10_structure": {"formula": "O33Zr8Hf8Si16Co6", "cell_A": [[0.002, 5.035, 0.0], [-5.245, 0.0, 0.0], [0.092, 2.479, 31.334]], "atoms_x_y_z_A": "Si -3.81 3.86 -5.59; Si -1.18 3.86 -5.58; Si -1.18 1.33 -5.54; Si -3.79 1.35 -5.53; Co -5.12 2.63 -4.13; Co -2.50 0.04 -4.12; Si -1.31 3.74 -2.89; Si -3.94 3.98 -2.88; Si -3.64 1.47 -2.79; Si -1.01 1.20 -2.78; O -1.41 3.72 -1.21; O -4.04 3.98 -1.20; Zr -2.81 2.64 -0.02; Hf -0.18 4.95 0.02; O -1.91 0.94 0.69; O -4.54 1.62 0.71; O -3.88 4.00 1.27; O -1.24 3.61 1.27; Zr -2.47 4.99 2.52; Hf -5.09 2.63 2.52; O -3.34 1.66 3.23; O -0.71 0.95 3.25; O -4.05 4.00 3.79; O -1.41 3.62 3.79; Hf -0.18 4.97 5.05; Zr -2.80 2.63 5.06; O -1.94 0.92 5.76; O -4.57 1.63 5.78; O -3.87 4.00 6.32; O -1.23 3.61 6.33; Hf -5.09 2.64 7.58; Zr -2.47 4.98 7.59; O -3.34 1.66 8.29; O -0.71 0.95 8.32; O -4.05 4.01 8.85; O -1.40 3.62 8.86; Zr -2.80 2.63 10.12; Hf -0.18 4.97 10.12; O -1.94 0.92 10.82; O -4.57 1.63 10.84; O -3.87 4.00 11.38; O -1.23 3.61 11.40; Hf -5.09 2.64 12.64; Zr -2.47 4.98 12.66; O -3.34 1.66 13.36; O -0.71 0.95 13.38; O -4.05 4.01 13.89; O -1.40 3.62 13.95; Zr -2.81 2.63 15.18; Hf -0.18 4.97 15.18; O -1.91 0.95 15.91; O -4.55 1.62 15.93; O -3.90 4.02 16.39; O -1.26 3.61 16.53; Hf -5.05 2.66 17.70; Zr -2.42 4.94 17.76; O -1.07 1.27 18.54; O -3.69 1.34 18.57; O -3.79 3.80 18.79; Si -1.09 3.86 20.21; Si -0.99 1.42 20.28; Si -3.68 1.33 20.30; Si -3.58 3.93 20.45; Co -5.02 0.08 21.54; Co -2.39 2.54 21.56; Si -1.08 3.83 22.99; Si -1.09 1.30 23.03; Si -3.70 1.31 23.04; Si -3.71 3.82 23.04; Co -2.39 0.03 24.39; Co -5.02 2.59 24.40"}}, "polarised_downwards": {"outcome": "It stays polar, with 83% of the bulk's polarisation across its middle.", "between_the_outermost_cation_planes_A": 17.76, "barriers_at_the_bottom_and_top_eV": {"HSE06's edges on r²SCAN+rVV10's line-up": {"for_electrons": [2.12, 2.99], "for_holes": [3.62, 2.75]}, "r²SCAN+rVV10": {"for_electrons": [1.69, 2.57], "for_holes": [2.89, 2.02]}, "PBEsol": {"for_electrons": [1.46, 2.2], "for_holes": [2.56, 1.82]}, "LDA": {"for_electrons": [1.39, 2.12], "for_holes": [2.57, 1.84]}, "RPBE": {"for_electrons": [1.53, 2.29], "for_holes": [2.6, 1.83]}, "TASK": {"for_electrons": [2.06, 3.03], "for_holes": [3.25, 2.29]}, "PBEsol_on_a_finer_k-mesh": {"for_electrons": [1.46, 2.16], "for_holes": [2.55, 1.85]}}, "upward_field_in_the_film_MV_per_cm": {"r²SCAN+rVV10": 4.9, "PBEsol": 4.2, "LDA": 4.1, "RPBE": 4.3, "TASK": 5.4}, "r²SCAN+rVV10_in_the_middle": {"upward_polarisation_of_its_structure_at_no_field_uC_per_cm2": -45.5, "upward_displacement_field_uC_per_cm2": -43.3, "strain_across_the_film_percent": 0.2}, "r²SCAN+rVV10_cation_planes_from_the_bottom": {"height_A": [0.0, 2.56, 5.08, 7.61, 10.15, 12.68, 15.22, 17.76], "cations'_offset_above_their_layer's_anions_A": [null, -0.24, -0.26, -0.25, -0.25, -0.25, -0.23, -0.17], "that_offset_in_the_bulk_A": [-0.29, -0.29, -0.29, -0.29, -0.29, -0.29, -0.29, -0.29], "states_at_the_Fermi_level_per_eV_and_cation": [0.22, 0.0079, 0.00061, 4.5e-05, 8.6e-06, 8.5e-05, 0.0016, 0.031], "cations'_mean_Bader_charge_e": [2.34, 2.67, 2.67, 2.67, 2.67, 2.67, 2.67, 2.65]}, "r²SCAN+rVV10_interfaces": {"bottom": {"outermost_cations_to_the_electrode's_first_plane_A": 2.34, "that_plane's_buckling_A": 0.08, "outermost_non-metals'_heights_beyond_those_cations_A": {"O": [0.65, 0.66]}, "contacts_from_the_film_to_the_electrode": [{"pair": "O–Si", "per_nm2": 7.6, "shortest_and_mean_A": [1.72, 1.72]}, {"pair": "Hf–Si", "per_nm2": 15.1, "shortest_and_mean_A": [2.85, 2.99]}, {"pair": "Zr–Si", "per_nm2": 15.1, "shortest_and_mean_A": [2.86, 2.95]}], "Bader_charge_of_the_electrode's_nearer_half_e_per_nm2": 1.94, "outermost_non-metals'_mean_Bader_charges_e": {"O": -1.49}, "search": "PET-MAD relaxed 192 structures, and DFT tried 3. In J/m² over the chosen one they had 0.00, 0.24, 0.01 in r²SCAN+rVV10, roughly, and 0.00, 0.15, 0.22 on PET-MAD."}, "top": {"outermost_cations_to_the_electrode's_first_plane_A": 2.94, "that_plane's_buckling_A": 0.1, "outermost_non-metals'_heights_beyond_those_cations_A": {"O": [1.25, 1.28, 1.3]}, "contacts_from_the_film_to_the_electrode": [{"pair": "O–Si", "per_nm2": 11.4, "shortest_and_mean_A": [1.64, 1.65]}, {"pair": "Zr–Si", "per_nm2": 7.6, "shortest_and_mean_A": [3.21, 3.32]}, {"pair": "Hf–Si", "per_nm2": 11.4, "shortest_and_mean_A": [3.32, 3.36]}], "Bader_charge_of_the_electrode's_nearer_half_e_per_nm2": 8.47, "outermost_non-metals'_mean_Bader_charges_e": {"O": -1.49}, "search": "PET-MAD relaxed 192 structures, and DFT tried 4. In J/m² over the chosen one they had 0.00, 0.12, 0.02, 0.22 in r²SCAN+rVV10, roughly, and 0.00, 0.17, 0.21, 0.31 on PET-MAD."}}, "r²SCAN+rVV10_structure": {"formula": "O33Zr8Hf8Si16Co6", "cell_A": [[0.002, 5.035, 0.0], [-5.245, 0.0, 0.0], [0.206, 2.134, 31.221]], "atoms_x_y_z_A": "Co -2.89 0.03 -6.44; Co -0.29 2.50 -6.43; Si -4.22 3.79 -5.10; Si -1.59 3.79 -5.09; Si -4.21 1.27 -5.05; Si -1.59 1.27 -5.04; Co -0.27 5.02 -3.63; Co -2.90 2.56 -3.63; Si -4.21 3.82 -2.38; Si -1.63 3.83 -2.38; Si -1.57 1.28 -2.32; Si -4.22 1.29 -2.30; O -1.63 3.72 -0.66; O -4.26 3.84 -0.65; Zr -2.88 0.22 -0.02; Hf -0.26 2.35 0.02; O -1.39 1.06 1.21; O -4.03 1.49 1.22; O -0.69 3.43 1.85; O -3.32 4.19 1.88; Zr -2.47 2.48 2.56; Hf -5.08 0.08 2.56; O -1.23 1.08 3.78; O -3.88 1.47 3.78; O -4.58 4.14 4.35; O -1.95 3.42 4.38; Zr -2.80 0.11 5.08; Hf -0.19 2.44 5.08; O -1.41 1.09 6.33; O -4.05 1.47 6.33; O -0.70 3.46 6.86; O -3.33 4.16 6.88; Zr -2.47 2.46 7.61; Hf -5.08 0.11 7.62; O -1.21 1.08 8.86; O -3.85 1.46 8.87; O -4.55 4.12 9.38; O -1.92 3.44 9.41; Zr -2.79 0.10 10.15; Hf -0.18 2.45 10.15; O -1.41 1.10 11.40; O -4.05 1.47 11.41; O -0.72 3.49 11.89; O -3.34 4.16 11.95; Zr -2.46 2.46 12.68; Hf -5.09 0.11 12.69; O -1.19 1.11 13.94; O -3.85 1.46 13.96; O -4.57 4.11 14.43; O -1.88 3.45 14.44; Zr -2.77 0.08 15.18; Hf -0.19 2.45 15.26; O -1.44 1.05 16.50; O -4.06 1.41 16.54; O -3.40 3.97 16.79; O -0.84 3.41 17.04; Hf -5.02 5.01 17.70; Zr -2.57 2.41 17.82; O -1.15 0.83 19.01; O -4.19 3.55 19.05; O -3.72 1.06 19.06; Si -1.13 0.62 20.66; Si -4.33 3.65 20.68; Si -3.82 1.05 20.71; Si -1.56 3.24 20.76; Co -0.03 2.11 21.97; Co -2.73 4.71 21.98; Si -1.39 3.39 23.36; Si -1.38 0.88 23.42; Si -4.01 3.41 23.42; Si -4.01 0.89 23.45"}}, "run_times": ["r²SCAN+rVV10 relaxation of the film's bulk crystal in VASP (12 atoms): 974 s on 32 vCPUs (AMD EPYC).", "r²SCAN+rVV10, PBEsol, LDA, RPBE, TASK band edges of the film's bulk crystal in VASP (12 atoms): 110 s on 32 vCPUs (AMD EPYC).", "HSE06 band edges of the film's bulk crystal in VASP (12 atoms): 2,856 s on 32 vCPUs (AMD EPYC).", "r²SCAN+rVV10 Berry phases and PBEsol optical permittivity of the film's bulk crystal in VASP (12 atoms): 1,084 s on 32 vCPUs (AMD EPYC).", "r²SCAN+rVV10 relaxation of an electrode's bulk crystal in VASP (12 atoms): 708 s on 16 vCPUs (AMD EPYC).", "r²SCAN+rVV10 relaxation and single points of a molecule in VASP (2 atoms): 313 s on 16 vCPUs (AMD EPYC).", "search for an interface's structure with the learned potential PET-MAD, 4 runs (46 to 47 atoms): 228 to 328 s each on 32 vCPUs (AMD EPYC, Intel Xeon).", "first relaxation of a capacitor with the learned potential PET-MAD, 13 runs (58 to 71 atoms): 13 to 31 s each on 8 vCPUs (AMD EPYC, Intel Xeon).", "r²SCAN+rVV10 relaxation of a capacitor in VASP, with steps from PET-MAD, 13 runs (58 to 71 atoms): 584 to 1,988 s each on 32 vCPUs (AMD EPYC, Intel Xeon).", "r²SCAN+rVV10 single point of a capacitor in VASP, with Bader charges by critic2, 3 runs (70 to 71 atoms): 449 to 522 s each on 32 vCPUs (AMD EPYC, Intel Xeon).", "PBEsol, LDA, RPBE single points of a capacitor in VASP, 3 runs (70 to 71 atoms): 373 to 490 s each on 32 vCPUs (AMD EPYC).", "PBEsol single point of a capacitor in VASP, 3 runs (70 to 71 atoms): 251 to 423 s each on 32 vCPUs (AMD EPYC, Intel Xeon).", "r²SCAN+rVV10 single point of a capacitor with spin in VASP, 3 runs (70 to 71 atoms): 897 to 1,090 s each on 32 vCPUs (AMD EPYC, Intel Xeon).", "TASK single point of a capacitor in VASP, 3 runs (70 to 71 atoms): 278 to 430 s each on 32 vCPUs (AMD EPYC, Intel Xeon).", "r²SCAN+rVV10 band edges and Berry phase of a crystal that repeats the film's middle in VASP, 3 runs (12 atoms): 87 to 120 s each on 32 vCPUs (AMD EPYC)."]}